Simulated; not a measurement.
{"formula": "SrCa2Ag3", "space_group": "P4/mmm", "property": "relaxed structure and formation energy", "method": {"name": "r²SCAN", "program": "dft", "known_error": "On alloys and other crystals with few anions or none in our tests, it missed measured formation enthalpies by 0.05 eV per atom and volumes by 1.5% on average. Its competing phases and elements may have used any of our builds. Put on one zero, their energies agreed within 0.13 meV per atom in nine of ten, but about one magnetic run in fifty ended in another state."}, "notes": ["A learned potential took the relaxation's first steps, and DFT finished it. No distortion of lower symmetry was looked for, except any that an order of spins or orbitals brings, so the crystal may be unstable against one.", "The hull is built from a list of measured and predicted phases of these elements, in the same method. Most of those were relaxed by a learned potential and then loosely by DFT, which in a few left the potential's cell as it was.", "In our tests the cohesive energies of 22 transition metals missed by 0.4 eV per atom on average, and a compound carries its elements' errors in proportion.", "The states at the Fermi level are averaged over about 0.1 eV.", "A label such as Ag1 counts that element's sites, in the structure's order.", "The formation energy is relative to fcc Sr (ferromagnetic in r²SCAN, unlike the real metal; the moments lower that metal by about 8 meV per Sr atom), fcc Ca and fcc Ag.", "Our list of phases has no other structure of this formula, so none was compared."], "structure": {"cell": {"a": 3.77, "c": 11.182}, "sites": [["Sr", "1a", 0, 0, 0], ["Ca", "2g", 0, 0, 0.3395], ["Ag", "1d", 0.5, 0.5, 0.5], ["Ag", "2h", 0.5, 0.5, 0.1876]], "relaxed_in": "r²SCAN", "before_relaxation": {"source": "a calculated one from the Alexandria database", "space_group": "P4/mmm", "cell": {"a": 3.822, "c": 11.145}, "sites": [["Sr", "1a", 0, 0, 0], ["Ca", "2g", 0, 0, 0.3397], ["Ag", "1d", 0.5, 0.5, 0.5], ["Ag", "2h", 0.5, 0.5, 0.1877]]}}, "values": {"formation_energy_eV_per_atom": -0.259, "energy_above_hull_meV_per_atom": 43, "cohesive_energy_eV_per_atom": 2.69, "band_gap_eV": 0.0, "states_at_fermi_level_per_eV_per_atom": 0.78, "unenhanced_sommerfeld_coefficient_mJ_per_K2_per_mol_of_atoms": 1.84, "density_g_per_cm3": 5.13, "volume_Å3_per_atom": 26.49, "magnetic_order": "none", "dimensions_of_bonding": 3, "is_polar": false, "nearest_neighbours_Å": {"Ca–Ag": 3.16, "Sr–Ag": 3.39}, "neighbours": {"Sr": "8 Ag at 3.39 Å, 4 Sr at 3.77 Å and 2 Ca at 3.80 Å", "Ca": "8 Ag (4 at 3.16 and 4 at 3.21 Å), 5 Ca (1 at 3.59 and 4 at 3.77 Å) and 1 Sr at 3.80 Å", "Ag1": "8 Ca at 3.21 Å and 6 Ag (2 at 3.49 and 4 at 3.77 Å)", "Ag2": "4 Ca at 3.16 Å, 4 Sr at 3.39 Å and 5 Ag (1 at 3.49 and 4 at 3.77 Å)"}, "lowest_mixture_of_other_formulas": [{"formula": "CaAg", "space_group": "Pnma", "share_of_atoms": 0.667, "formation_energy_eV_per_atom": -0.308, "structure_is_by_analogy": true}, {"formula": "SrAg", "space_group": "Pnma", "share_of_atoms": 0.333, "formation_energy_eV_per_atom": -0.29, "structure_is_from": "the Materials Project"}], "energy_above_that_mixture_meV_per_atom": 43}, "notes_on_the_results": {"notes": ["The CaAg in the mixture lies 2 meV per atom below a measured form, which is in space group Cmcm (COD 1509163).", "No lower state came from starting with parallel spins."]}, "run_times": {"relaxation_and_ground_state": ["The learned potential PET-MAD, first guess at the structure, which DFT may not use (6 atoms): 13 s on 4 vCPUs (AMD EPYC).", "r²SCAN single point, 5 runs (6 atoms): from 6 s (196 k-points, light settings) to 11 s (588 k-points) on 4 vCPUs, summing to 47 s.", "r²SCAN relaxation (6 atoms, 256 k-points, 4 steps): 13 s on 4 vCPUs (AMD EPYC).", "r²SCAN relaxation (6 atoms, 588 k-points, 4 steps): 8 s on 16 vCPUs (AMD EPYC).", "r²SCAN single point with band energies (6 atoms, 288 k-points, bands at 149 k-points): 17 s on 4 vCPUs (AMD EPYC).", "Together these used 8.1 vCPU-minutes."]}}